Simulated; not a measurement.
{"film": "amorphous In₂O₃", "defect": "one added H", "method": "Plane-wave PAW DFT in VASP 6.6.1, with the potentials In_d, Ga_d_GW, Zn, O and H, at 450 eV, in a periodic amorphous cell of about 72 metal atoms, made self-consistent at the one k-point (¼, ¼, ¼). Each run begins with a rough one in PBEsol, which in a charged cell gives a BRMIX warning, as it starts from neutral atoms. Every run is a single point at a structure that r²SCAN relaxed in our DFT code, in a cell that a learned potential had quenched. A defect's structure is a minimum from a search about one site. It needn't be the lowest there, nor its charge the stable one. The cell has one defect for about 100 O, and a uniform background cancels any charge. Its O are matched to the perfect film's by the least movement, which also names any vacant site, and a distance from the defect is from the nearest of that site and its H. r²SCAN and LAK are meta-GGAs, and HSE06 is a screened hybrid. A quadrupole coupling, as NMR sees it, is C_Q = eQV_zz/h, where V_zz is the largest principal value in size of the electric field gradient at the nucleus, with the atoms at rest and no spin. η is that tensor's asymmetry, from 0 to 1, and near 1 the sign of C_Q means little. Q is 2.85783 for ²H, −25.58 for ¹⁷O, 772 for ¹¹⁵In, 107 for ⁷¹Ga and 122 for ⁶⁷Zn, in mb (Pyykkö, Mol. Phys. 116, 1328, 2018), the last good to 8%. The cores are frozen, so their polarisation is left out. The atoms described are any H, any hydroxyl's O, the nearest metal to any H on metal and, where electrons are trapped, the nearby metal or pair of metals whose spheres gain most s electrons in r²SCAN. Beside an H, those must also match the metals that hold the electrons in our DFT code. If that leaves no O or no metal, the most changed one is added, which is that within 4 Å whose 1s level the defect moves most, up or down. In, Ga and Zn count as bonded to O within 2.65, 2.35 and 2.5 Å, and to H within 2.45, 2.2 and 2.25, and H to O within 1.3.", "film's_making": "The film is modelled by 7 cubic, periodic and stoichiometric cells of 180 atoms, with no surface and no hydrogen of their own. A learned potential cooled each from a melt, at 30 K/ps from 1,900 to 700 K, at no pressure. Most compositions were cooled more slowly, but those like this one then tend to crystallise. 5 more of this film's cells were dropped for beginning to crystallise. r²SCAN relaxed the cells to zero pressure, though a cube keeps a shear stress of about 1 GPa, and aged them: it put a vacancy (neutral, and +2) or a proton at each O, or a hydride beside each metal atom, relaxed, undid that and relaxed again, and kept any form that was over 0.04 eV lower with no O–O or metal–metal bond. A wider search can still find lower ones. A sputtered or ALD film isn't made so, and its structure may differ.", "known_errors": "Against PySCF's r²SCAN with all electrons in 11 small molecules, the gradients at In, Ga and Zn were on average 10 to 12% too small with the usual potentials, and 2 to 4% with semicore ones, which free the next s and p shells. With either they were about 4% too small at O, and 3% too large at H. In four cells of amorphous InGaZnO₄, semicore potentials raised In's by 10%, Ga's by 9% and Zn's by 4%. No value here is corrected for that. In five defects' cells with the usual potentials, a cutoff of 600 eV or four k-points moved an element's in r²SCAN by under 1% on average. No larger cell was tried, and no second code has repeated a film.", "lab_check": "Against seven measured couplings of Zn, Ga and O in crystalline oxides and hydroxides, r²SCAN's median miss was 20%, which misses our bar of 15%, LAK's 20% and HSE06's 18%. r²SCAN's were 20 to 26% too small at three Ga, 43% at the one Zn, and up to 17% too large at three O. With semicore potentials, which we tried afterwards, its median miss was 18%. We found none at In or H, or in a film.", "series": "Quadrupole couplings: added H atoms in amorphous In₂O₃", "cell": {"name": "cell 2, site 152", "atoms_with_no_defect": "In72 O108", "side_Å": 13.55, "film's_density_g/cm³": 6.77}, "charge": "−1", "hydrogen_is": "H on metal", "atoms_within_4_Å_of_the_defect_or_described_below,_by_their_numbers_in_this_cell,_xyz_in_Å": "H 180: 0.00 0.00 0.00; In 18: -1.12 0.89 -1.15; In 43: -0.77 -0.14 1.83; O 83: 0.63 -1.69 1.73; O 82: 0.51 2.27 -1.13; O 124: -2.52 -0.24 0.65; In 11: 2.49 -1.08 0.80; O 158: 2.55 1.11 0.67; O 138: -0.55 1.99 2.00; O 151: -0.88 -2.46 -1.22; O 152: 0.00 0.10 -3.07; In 56: 1.10 2.86 0.76; O 125: 2.35 -1.75 -1.33; In 3: 0.59 -1.89 -2.58; O 112: -2.53 -0.21 -2.15; In 35: -2.88 -1.80 -0.85; O 120: -2.34 2.59 -0.68; In 14: -0.31 -3.64 0.36; In 42: 1.26 1.90 -3.06", "about_this_form": ["This form came from a search for H on metal, which usually isn't the lowest at this charge: in r²SCAN a hydroxyl beside a metal–metal bond is often lower."], "nuclei": [{"nucleus": "²H of atom 180", "is": "an H on metal", "neighbours_(and_how_many_O_each_metal_has)": "In at 1.84 Å (5 O), In at 1.99 Å (4 O); nearest O at 2.50 and 2.59 Å", "C_Q_MHz": {"r²SCAN": 0.044, "LAK": 0.046, "HSE06": 0.045}, "η": {"r²SCAN": 0.66, "LAK": 0.66, "HSE06": 0.68}}, {"nucleus": "¹⁷O of atom 124", "is": "the most changed O within 4 Å", "neighbours_(and_how_many_O_each_metal_has)": "In at 2.12 Å (4 O), In at 2.16 Å (5 O), In at 2.19 Å (5 O), In at 2.55 Å (5 O)", "from_the_defect_Å": 2.62, "in_the_perfect_film": "In at 2.15 Å (4 O), In at 2.22 Å (5 O), In at 2.28 Å (5 O), In at 2.34 Å (5 O)", "moved_from_there_Å": 0.31, "in_the_perfect_film_in_r²SCAN": {"C_Q_MHz": 2.7, "η": 0.71}, "C_Q_MHz": {"r²SCAN": 3.67, "LAK": 3.42, "HSE06": 3.89}, "η": {"r²SCAN": 0.42, "LAK": 0.42, "HSE06": 0.41}}, {"nucleus": "¹¹⁵In of atom 18", "is": "the nearest metal to an H on metal", "neighbours": "O at 2.05, 2.14, 2.15, 2.35 and 2.55 Å; H at 1.84 Å; nearest metal In at 3.18 Å", "from_the_defect_Å": 1.84, "in_the_perfect_film": "O at 2.02, 2.03, 2.11, 2.22 and 2.47 Å; nearest metal In at 3.17 Å", "moved_from_there_Å": 0.2, "in_the_perfect_film_in_r²SCAN": {"C_Q_MHz": -388, "η": 0.69}, "C_Q_MHz": {"r²SCAN": 268, "LAK": 266, "HSE06": -278}, "η": {"r²SCAN": 0.99, "LAK": 0.98, "HSE06": 1.0}}], "other_atoms_within_4_Å": {"columns": "the atom (and its neighbours), its distance from the defect in Å, C_Q in MHz in the perfect film in r²SCAN, the same here in r²SCAN, LAK and HSE06, and η here in r²SCAN", "rows": ["In 43 (4 O and 1 H, was 4 O) 1.99 192 169 167 176 0.66", "O 83 (In4, was In3) 2.50 4.96 3.93 3.61 4.20 0.89", "O 82 (In3) 2.59 6.03 5.55 5.22 5.78 0.31", "In 11 (5 O) 2.83 158 -101 -100 -108 0.83", "O 158 (In3) 2.86 4.46 5.83 5.50 6.10 0.90", "O 138 (In4) 2.87 -2.62 -1.96 -1.84 -2.07 0.61", "O 151 (In3) 2.89 4.96 5.28 4.86 5.59 0.56", "O 152 (In4) 3.07 3.00 3.11 2.97 3.26 0.67", "In 56 (6 O) 3.16 -238 -277 -276 -293 0.27", "O 125 (In4) 3.22 1.51 1.78 1.66 1.90 0.78", "In 3 (6 O) 3.26 218 201 200 212 0.28", "O 112 (In3) 3.33 5.49 5.01 4.62 5.28 0.11", "In 35 (5 O) 3.50 -279 264 261 279 0.79", "O 120 (In4) 3.56 1.28 1.45 1.42 1.48 0.92", "In 14 (5 O) 3.67 119 124 123 130 0.63", "In 42 (5 O) 3.82 267 341 338 358 0.53"]}, "run_times": ["r²SCAN ground state, with core levels and field gradients, in VASP, 2 runs (180 to 181 atoms): 501 to 587 s each on 16 vCPUs (AMD EPYC, Intel Xeon).", "LAK ground state, with core levels and field gradients, in VASP (181 atoms): 1,068 s on 16 vCPUs (AMD EPYC).", "HSE06 ground state, with core levels and field gradients, in VASP (181 atoms): 2,927 s on 16 vCPUs (AMD EPYC)."]}